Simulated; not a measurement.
{"material": "amorphous SiO₂/largely crystalline HfO₂ with an oxide layer of 75% Ca and 25% Sn", "family": "dipole layers between amorphous silica and largely crystalline hafnia", "design": {"dopant": "Sn", "codopant": "Ca", "share": 75}, "added_cations_1e14_per_cm2": {"Ca": 5.44, "Sn": 1.81}, "method": "Learned potentials made this structure. NEP89 quenched the two films, and PET-MAD relaxed them, and then, with every mass set to 25 u, melted the middle of the stack at 5000 K, held it at 3200 K for 4.5 ps, cooled it to 1400 K in 9 ps and then to 100 K, and relaxed it. r²SCAN at 500 eV (PAW, Γ point, dipole correction) then relaxed it for up to 12 steps, towards 0.12 eV/Å. Atoms tagged 0 stayed where the potentials put them, and those tagged 2 moved as one body. The undoped stacks' and crystalline oxides' values were calculated beforehand in the DFT code, with the same PAW files. A threshold shift is the vacuum step of a blank, which is the same stack with a layer of HfO₂, less this stack's.", "check_against_measurements": "This method missed its check: for six elements, differences between mean shifts were 0.32 V off, where 0.25 was allowed and predicting no change gives 0.44. That supports a large change's direction, and not its size. The other quantities are unchecked. No measured shift was compared for Ca. No measured shift was compared for Sn.", "limits": "There is no silicon channel, gate metal or fixed charge, and the layer was put at the interface by hand. The potentials have no explicit long-range electrostatics. PET-MAD's energies favour large dipoles more than r²SCAN's do, so it probably exaggerates differences between layers. The slab's free faces can set its gap. The melt's height is fixed by an assumed volume for each oxide, which the added thickness mostly repeats.", "note": "This is one small glass. Its step scatters from glass to glass by 0.6 to 1.2 V, depending on the layer, so only the mean of many is a prediction. A state's shares are as the DFT code divides it among the atoms, and another division would give other shares.", "zero_of_the_shifts": "The blank only adds HfO₂ to HfO₂, which should shift nothing, yet its vacuum step lies 0.26 ± 0.05 V from that of the stack with no layer, for an unknown cause. So the zero of these shifts is unsure by about that much, and those from the blank were mostly more negative than the measured ones.", "threshold_shift_of_all_cells_V": {"mean": -0.666, "standard_error": 0.08, "cells": 123, "mean_from_the_stack_with_no_layer": -0.394}, "r2SCAN": {"vacuum_step_hafnia_less_silica_eV": -0.075, "slab_gap_eV": 3.591, "highest_filled_state_shares": {"Si": 0.0, "O": 0.95, "Hf": 0.04, "Ca": 0.0, "Sn": 0.0}, "lowest_empty_state_shares": {"Si": 0.04, "O": 0.62, "Hf": 0.04, "Ca": 0.08, "Sn": 0.22}, "threshold_shift_V": -1.541, "largest_force_left_eV_per_angstrom": 0.097, "dopants": {"Ca": {"effective_coordination_number": 4.64, "oxygen_bond_angstrom": 2.312, "share_of_its_oxygens_on_Si": 0.46, "share_of_its_oxygens_on_Hf": 0.58}, "Sn": {"effective_coordination_number": 5.05, "oxygen_bond_angstrom": 2.045, "share_of_its_oxygens_on_Si": 0.18, "share_of_its_oxygens_on_Hf": 0.73}}, "Si_O_Si_bridges": 44, "oxygens_on_one_Si": 8, "O_O_bonds": 0}, "structure_from_the_learned_potentials": {"cell_angstrom": [10.5, 10.5, 29.0], "elements": "Si O Si O O O O O O Si O O O O Si Si O Si O Si O O O O Si O Si Si O O Si O O Si Si Si O O O Si O Si O O O Si Si Si Si O O O O O O O O O O O Si Si O O Si O O Si O O O O Hf O O O O O O O O O O O Hf Hf Hf O Hf O O O O O Hf Hf O O Hf O Hf O O O Hf O O O O Hf Hf O O Hf O O O O Hf Hf O O Hf Hf O O Hf O O Hf O O O Hf Hf O O O Hf O Hf O Hf O O Ca O O O Ca Ca Ca Sn O O O O Sn Ca O Ca O", "tags": "111010101100101011100001100001100000100110101101111001101110001000011100111121222112111212221112212122221211222122212111211211122111122112212222111111111111111111", "positions_angstrom": [[4.438, 6.849, 13.272], [10.454, 0.859, 10.49], [2.794, 8.913, 11.766], [9.895, 1.526, 6.32], [6.166, 3.245, 12.615], [2.95, 8.216, 5.597], [3.876, 8.34, 12.837], [3.954, 6.67, 9.022], [5.64, 0.991, 11.285], [7.123, 0.386, 11.492], [7.539, 0.433, 5.551], [5.524, 9.154, 5.522], [1.598, 7.832, 11.759], [8.316, 4.594, 7.963], [6.426, 7.025, 10.921], [4.426, 3.384, 8.845], [3.712, 2.172, 12.638], [7.22, 4.6, 9.163], [2.069, 2.275, 10.611], [0.412, 2.685, 6.862], [1.203, 8.597, 7.509], [1.874, 0.763, 8.487], [1.94, 2.366, 6.446], [7.025, 6.066, 9.787], [8.048, 8.524, 13.022], [10.326, 4.081, 6.298], [7.068, 9.426, 5.993], [8.041, 10.284, 8.592], [0.317, 2.795, 8.491], [5.718, 8.234, 10.094], [2.286, 1.552, 12.088], [9.375, 7.399, 7.543], [2.1, 6.208, 7.092], [9.219, 7.242, 5.925], [4.06, 9.236, 6.252], [2.875, 1.327, 7.297], [7.167, 9.879, 12.748], [3.12, 4.274, 8.517], [8.546, 5.795, 5.6], [7.779, 3.232, 12.042], [0.706, 4.147, 16.152], [1.636, 7.568, 6.319], [7.675, 7.516, 11.792], [5.764, 4.244, 8.492], [7.656, 3.699, 10.476], [5.035, 2.417, 11.745], [8.265, 1.59, 6.428], [4.335, 8.23, 9.256], [0.667, 6.974, 10.73], [4.557, 3.232, 10.454], [7.652, 10.201, 10.143], [0.289, 7.352, 5.392], [3.415, 0.221, 6.253], [10.416, 5.864, 11.546], [3.307, 9.015, 10.235], [9.588, 9.929, 8.256], [8.712, 3.934, 13.131], [7.767, 7.754, 14.402], [5.358, 6.361, 11.974], [7.849, 1.303, 8.007], [10.303, 8.498, 8.306], [2.657, 5.803, 8.566], [1.617, 5.994, 9.783], [7.112, 9.356, 7.625], [8.732, 4.411, 6.419], [4.313, 8.902, 7.803], [8.168, 8.371, 5.391], [0.916, 1.619, 9.52], [2.289, 10.421, 12.181], [10.393, 8.035, 9.83], [4.19, 2.051, 7.943], [7.878, 3.098, 5.926], [6.78, 7.294, 16.133], [7.478, 5.416, 16.072], [0.896, 4.669, 13.797], [7.616, 0.645, 19.965], [0.658, 4.243, 23.608], [2.788, 0.989, 17.889], [4.16, 4.243, 23.608], [0.659, 9.492, 23.608], [9.411, 1.834, 21.599], [4.206, 0.701, 19.999], [4.294, 3.221, 19.706], [7.66, 9.491, 23.608], [5.945, 2.078, 19.472], [4.258, 4.606, 18.128], [5.809, 7.362, 19.463], [4.161, 9.492, 23.608], [2.302, 7.364, 19.235], [5.91, 9.809, 21.788], [5.908, 1.836, 21.599], [9.411, 9.808, 21.788], [7.61, 5.875, 19.892], [5.297, 6.866, 14.656], [0.562, 4.562, 18.232], [2.409, 8.341, 23.179], [4.156, 7.051, 23.546], [3.297, 5.7, 13.462], [9.411, 3.092, 23.181], [9.319, 3.433, 17.891], [4.16, 5.676, 22.078], [7.662, 4.242, 23.609], [7.662, 7.05, 23.549], [4.161, 1.802, 23.555], [7.564, 9.937, 18.205], [2.409, 4.561, 21.79], [9.427, 6.003, 17.971], [3.91, 4.781, 16.116], [9.411, 4.556, 21.786], [5.91, 3.091, 23.182], [9.411, 8.341, 23.18], [9.206, 0.569, 17.956], [0.66, 7.05, 23.552], [4.161, 0.43, 22.083], [2.404, 7.087, 21.595], [4.029, 5.981, 19.7], [0.661, 1.801, 23.554], [9.617, 8.765, 12.969], [9.322, 7.217, 19.576], [2.112, 5.474, 15.338], [2.412, 1.839, 21.6], [7.641, 3.18, 19.684], [9.377, 1.982, 19.447], [2.41, 3.093, 23.183], [0.718, 0.728, 19.933], [4.14, 8.472, 19.723], [2.465, 2.153, 19.518], [5.911, 4.559, 21.79], [5.911, 7.085, 21.596], [7.686, 4.646, 18.146], [7.634, 8.45, 19.603], [0.665, 5.964, 19.94], [5.888, 0.645, 17.967], [7.661, 0.426, 22.081], [0.659, 5.678, 22.079], [5.765, 8.652, 17.63], [5.929, 6.123, 17.881], [7.66, 1.8, 23.55], [0.661, 0.429, 22.082], [2.585, 8.798, 17.766], [7.662, 5.676, 22.079], [9.413, 7.084, 21.597], [5.91, 8.342, 23.178], [2.411, 9.813, 21.791], [1.146, 2.159, 13.012], [0.866, 10.342, 17.919], [0.581, 3.17, 19.698], [1.886, 6.192, 17.573], [1.069, 7.071, 15.001], [5.748, 4.455, 14.929], [9.884, 6.44, 13.571], [10.466, 7.636, 16.711], [4.149, 9.991, 18.305], [5.97, 3.504, 17.762], [9.682, 1.409, 14.776], [8.294, 8.432, 16.96], [0.332, 8.339, 18.93], [10.377, 3.139, 14.52], [10.08, 0.409, 12.698], [2.438, 3.72, 18.178], [1.825, 4.506, 11.834], [8.101, 1.619, 11.949]]}, "structure_after_r2SCAN": {"cell_angstrom": [10.5, 10.5, 29.0], "elements": "Si O Si O O O O O O Si O O O O Si Si O Si O Si O O O O Si O Si Si O O Si O O Si Si Si O O O Si O Si O O O Si Si Si Si O O O O O O O O O O O Si Si O O Si O O Si O O O O Hf O O O O O O O O O O O Hf Hf Hf O Hf O O O O O Hf Hf O O Hf O Hf O O O Hf O O O O Hf Hf O O Hf O O O O Hf Hf O O Hf Hf O O Hf O O Hf O O O Hf Hf O O O Hf O Hf O Hf O O Ca O O O Ca Ca Ca Sn O O O O Sn Ca O Ca O", "tags": "111010101100101011100001100001100000100110101101111001101110001000011100111121222112111212221112212122221211222122212111211211122111122112212222111111111111111111", "positions_angstrom": [[4.159, 6.673, 13.059], [10.388, 0.827, 10.434], [2.725, 8.865, 11.692], [9.895, 1.526, 6.32], [6.06, 3.123, 12.562], [2.95, 8.216, 5.597], [3.804, 8.25, 12.722], [3.954, 6.67, 9.022], [5.501, 0.909, 11.183], [6.961, 0.258, 11.446], [7.539, 0.433, 5.551], [5.524, 9.154, 5.522], [1.488, 7.845, 11.718], [8.316, 4.594, 7.963], [6.252, 6.88, 10.927], [4.426, 3.384, 8.845], [3.622, 2.116, 12.638], [7.22, 4.565, 9.161], [1.985, 2.241, 10.644], [0.412, 2.685, 6.862], [1.203, 8.597, 7.509], [1.874, 0.763, 8.487], [1.94, 2.366, 6.446], [7.034, 6.012, 9.826], [7.78, 8.433, 13.089], [10.326, 4.081, 6.298], [7.068, 9.426, 5.993], [8.041, 10.284, 8.592], [0.317, 2.795, 8.491], [5.691, 8.181, 10.118], [2.194, 1.478, 12.106], [9.375, 7.399, 7.543], [2.1, 6.208, 7.092], [9.219, 7.242, 5.925], [4.06, 9.236, 6.252], [2.875, 1.327, 7.297], [6.868, 9.728, 12.672], [3.12, 4.274, 8.517], [8.546, 5.795, 5.6], [7.643, 3.07, 11.975], [0.016, 4.176, 15.867], [1.636, 7.568, 6.319], [7.344, 7.228, 12.051], [5.764, 4.244, 8.492], [7.602, 3.583, 10.425], [4.92, 2.325, 11.702], [8.265, 1.59, 6.428], [4.324, 8.224, 9.249], [0.593, 6.965, 10.698], [4.485, 3.195, 10.44], [7.594, 10.123, 10.118], [0.289, 7.352, 5.392], [3.415, 0.221, 6.253], [10.29, 5.812, 11.384], [3.247, 8.994, 10.168], [9.588, 9.929, 8.256], [8.588, 3.771, 13.045], [7.534, 7.854, 14.566], [5.029, 6.154, 11.736], [7.849, 1.303, 8.007], [10.303, 8.498, 8.306], [2.657, 5.803, 8.566], [1.593, 6.028, 9.748], [7.112, 9.356, 7.625], [8.732, 4.411, 6.419], [4.313, 8.902, 7.803], [8.168, 8.371, 5.391], [0.884, 1.597, 9.509], [2.262, 10.359, 12.124], [10.335, 8.056, 9.824], [4.19, 2.051, 7.943], [7.878, 3.098, 5.926], [6.23, 7.101, 15.995], [6.924, 5.223, 15.856], [0.649, 4.411, 13.559], [6.856, 0.555, 19.609], [-0.099, 4.134, 23.242], [2.026, 0.885, 17.5], [3.403, 4.134, 23.242], [-0.098, 9.383, 23.243], [8.654, 1.725, 21.233], [3.436, 0.59, 19.621], [3.574, 3.102, 19.37], [6.902, 9.382, 23.242], [5.205, 1.96, 19.117], [3.54, 4.496, 17.866], [5.068, 7.258, 19.157], [3.404, 9.382, 23.242], [1.55, 7.279, 18.914], [5.153, 9.7, 21.423], [5.151, 1.727, 21.233], [8.654, 9.699, 21.422], [6.896, 5.797, 19.541], [5.02, 6.628, 14.415], [-0.137, 4.46, 17.98], [1.652, 8.232, 22.813], [3.399, 6.942, 23.18], [2.904, 5.68, 13.222], [8.654, 2.983, 22.815], [8.646, 3.267, 17.575], [3.403, 5.568, 21.712], [6.905, 4.133, 23.243], [6.905, 6.941, 23.183], [3.404, 1.693, 23.189], [6.81, 9.806, 17.971], [1.652, 4.452, 21.424], [8.759, 5.82, 17.698], [3.316, 4.672, 15.846], [8.654, 4.447, 21.42], [5.153, 2.982, 22.816], [8.654, 8.232, 22.814], [8.432, 0.412, 17.612], [-0.097, 6.941, 23.187], [3.404, 0.32, 21.717], [1.647, 6.978, 21.229], [3.319, 5.875, 19.398], [-0.096, 1.692, 23.188], [9.328, 8.616, 12.851], [8.521, 7.206, 19.161], [1.565, 5.411, 15.096], [1.655, 1.73, 21.234], [6.907, 3.056, 19.36], [8.67, 1.84, 19.099], [1.653, 2.984, 22.817], [-0.03, 0.609, 19.518], [3.406, 8.381, 19.334], [1.712, 2.016, 19.162], [5.154, 4.45, 21.424], [5.154, 6.976, 21.231], [7.031, 4.502, 17.887], [6.8, 8.409, 19.472], [-0.029, 5.868, 19.591], [5.124, 0.506, 17.615], [6.904, 0.318, 21.715], [-0.098, 5.569, 21.713], [5.146, 8.512, 17.254], [5.244, 5.976, 17.586], [6.903, 1.691, 23.185], [-0.096, 0.32, 21.716], [1.87, 8.682, 17.36], [6.905, 5.567, 21.713], [8.656, 6.975, 21.231], [5.153, 8.233, 22.812], [1.654, 9.704, 21.425], [1.028, 1.91, 13.063], [0.1, 10.23, 17.468], [-0.14, 3.057, 19.414], [1.238, 6.078, 17.254], [0.469, 6.934, 14.658], [5.231, 4.09, 14.99], [9.377, 6.079, 13.307], [9.796, 7.437, 16.361], [3.381, 9.892, 17.926], [5.268, 3.374, 17.387], [9.472, 1.145, 14.629], [7.732, 8.081, 17.164], [-0.333, 8.226, 18.598], [10.112, 2.903, 14.353], [10.022, 0.167, 12.587], [1.728, 3.596, 17.85], [1.676, 4.449, 11.673], [7.959, 1.464, 11.919]]}, "run_times": ["melt and quench of 2 cells with the learned potential PET-MAD, 64 runs (162 atoms): 1,901 to 6,134 s each on 4 vCPUs (AMD EPYC, Intel Xeon).", "r²SCAN relaxation, 128 runs (162 atoms): 123 to 1,045 s each on 16 vCPUs (AMD EPYC, Intel Xeon).", "HSE06 single point, 4 runs (162 atoms): 644 to 1,051 s each on 16 vCPUs (Intel Xeon)."]}